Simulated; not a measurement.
{"formula": "Na2CuNiF6", "space_group": "P2_1/c", "property": "a calculation that gave no result", "of": {"calculation": "magnetocrystalline anisotropy", "settings": {"functional": "r2SCAN", "self-consistent": false}}, "method": {"name": "magnetocrystalline anisotropy, for the crystal as relaxed in r²SCAN+U (U = 3 eV on Cu and 2.4 eV on Ni)", "program": "dft"}, "notes": ["The remaining notes are on the crystal's structure and ground state.", "In our tests on five chlorides and bromides, the gap in r²SCAN with a U was up to 1.5 eV too narrow. We have tested no fluoride, whose gap may be several eV too narrow.", "r²SCAN+U can choose the wrong magnetic order, or give one to a crystal that really has none.", "Where Cu is beyond divalent, the gap and the moments can be false: r²SCAN with a U gave both to LaCuO₃, whose films are paramagnetic metals (Wang et al., arXiv:2504.07369, 2025)."], "caution": "The crystal's structure or ground state is in some doubt; see the notes after the results.", "structure": {"cell": {"a": 5.244, "b": 5.446, "c": 9.496, "beta": 122.46}, "sites": [["Na", "4e", 0.2246, 0.0583, 0.7453], ["Cu", "2a", 0, 0, 0], ["Ni", "2d", 0.5, 0, 0.5], ["F", "4e", 0.1396, 0.2086, 0.4472], ["F", "4e", 0.2342, 0.6995, 0.4389], ["F", "4e", 0.3736, 0.0408, 0.2653]], "relaxed_in": "r²SCAN+U (U = 3 eV on Cu and 2.4 eV on Ni)", "starting_structure": "a calculated one from the Alexandria database"}, "ground_state": {"method": "r²SCAN+U", "program": "dft", "energy_above_hull_meV_per_atom": 7, "magnetic_order": "antiferromagnetic"}, "notes_on_the_results": {"notes": ["The anisotropy is not settled, since the spins' response to spin–orbit coupling comes out unstable. An unstable response may be the method's fault, or the calculated collinear order may be no minimum.", "The remaining notes are on the crystal's structure and ground state.", "In rougher runs, whose k-points may differ, another magnetic order lies only 1.2 meV per Cu or Ni atom above the one that is given, and has a gap in r²SCAN+U that is about 0.4 eV narrower."]}, "run_times": {"this_calculation": ["r²SCAN single point with force-theorem magnetic anisotropy, stopped by an error, 3 runs (20 atoms, 54 k-points, spin-polarised): 62 to 89 s each on 16 vCPUs (Intel Xeon), summing to 3.7 min."]}}